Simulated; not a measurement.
{"formula": "Hf2Mn3Si", "space_group": "C2/m", "property": "magnetic ground state among collinear orders", "method": {"name": "r²SCAN", "program": "dft", "known_error": "On metals of V to Ni other than oxides and halides in our tests, it told rightly whether a magnet has a net moment or is an antiferromagnet in 82 of 96, made strong magnets' net moments 14% too large on average, and gave moments to 13 of 22 that have no magnetic order. Its competing phases and elements may have used any of our builds. Put on one zero, their energies agreed within 0.13 meV per atom in nine of ten, but about one magnetic run in fifty ended in another state."}, "notes": ["The moments are spins alone, and a site's is that within a sphere whose radius is about 0.4 of its atom's shortest bond.", "A label such as Mn1 counts that element's sites, in the structure's order.", "The values with spin–orbit coupling rest on a further run, with no atom moved and the spins started along c. All the others leave it out.", "Moments that are too large can reverse the polarisation's sign, as they do in iron.", "In our tests r²SCAN made most magnetic metals' net moments too large, a few by over half. A weak moment can be several times too large, and even a large one may not be real."], "caution": "Some of these results are doubtful; see the notes after them.", "structure": {"cell": {"a": 8.543, "b": 5.103, "c": 5.025, "beta": 124.39}, "sites": [["Hf", "4i", 0.3774, 0, 0.6285], ["Mn", "2a", 0, 0, 0], ["Mn", "4e", 0.25, 0.25, 0], ["Si", "2c", 0, 0, 0.5]], "relaxed_in": "r²SCAN", "starting_structure": "a calculated one from the Alexandria database"}, "values": {"magnetic_order": "ferrimagnetic", "kind_of_order_is_decided_in_this_method": true, "net_moment_μB_per_formula_unit": 1.6, "magnetisation_T": 0.21, "site_moments_μB": {"Hf": -0.26, "Mn1": -2.7, "Mn2": 2.59}, "spin_polarisation_at_fermi_level_percent": -15, "with_spin_orbit": {"sizes_of_spin_moments_μB": {"Hf": 0.25, "Mn": {"from": 2.6, "to": 2.7}}, "net_spin_moment_μB_per_formula_unit": 1.65}, "without_it_on_the_same_k_points": {"sizes_of_spin_moments_μB": {"Hf": 0.26, "Mn": {"from": 2.6, "to": 2.7}}, "net_spin_moment_μB_per_formula_unit": 1.62}, "list_of_orders": [{"order": "the ground state's order (spins opposed in all of the Mn1–Mn2 pairs at 2.49 Å, none of the Mn2–Mn2 pairs at 2.55 Å and none at 4.39 Å)", "energy_meV_per_magnetic_atom": 0}, {"order": "spins opposed in half of the Mn1–Mn2 pairs at 2.49 Å, all of the Mn2–Mn2 pairs at 2.55 Å and all at 4.39 Å", "energy_meV_per_magnetic_atom": 36}, {"order": "spins opposed in all of the Mn1–Mn2 pairs at 2.49 Å, none of the Mn2–Mn2 pairs at 2.55 Å and all at 4.39 Å", "energy_meV_per_magnetic_atom": 41}]}, "ground_state": {"method": "r²SCAN", "program": "dft", "energy_above_hull_meV_per_atom": 60}, "notes_on_the_results": {"notes": ["By their coarse meshes of k-points, the list's energies can be several meV off.", "The polarisation is averaged over about 0.1 eV, and is negative since it favours the minority spin.", "Another structure of this formula, one built by analogy with a form of Hf₂Fe₃Si, in space group P6_3/mmc, lies 10 meV per atom below the crystal.", "Spins are opposed in all of the Mn1–Mn2 pairs at 2.49 Å and in none of the Mn2–Mn2 pairs at 2.55 Å.", "This is the lowest state found from 16 collinear starts. The list's distances and energies, per Mn, are from rougher runs with fewer k-points, on the structure relaxed from parallel spins. Some spins of a parallel start turned over by themselves, so there is no relaxed parallel state to compare with. The list leaves out further states, from +68 up."]}}